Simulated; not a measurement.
{"formula": "Zr2TiGa2", "space_group": "Immm", "property": "a calculation that gave no result", "of": {"calculation": "magnetocrystalline anisotropy", "settings": {"functional": "r2SCAN", "self-consistent": false}}, "method": {"name": "magnetocrystalline anisotropy, for the crystal as relaxed in r²SCAN", "program": "dft"}, "caution": "The crystal's structure or ground state is in some doubt; see the notes after the results.", "structure": {"cell": {"a": 3.896, "b": 5.849, "c": 8.367}, "sites": [["Zr", "4i", 0, 0, 0.2892], ["Ti", "2b", 0, 0.5, 0.5], ["Ga", "4g", 0, 0.2887, 0]], "relaxed_in": "r²SCAN", "starting_structure": "a calculated one from the Alexandria database"}, "ground_state": {"method": "r²SCAN", "program": "dft", "energy_above_hull_meV_per_atom": 68, "magnetic_order": "antiferromagnetic", "kind_of_order_is_decided_in_this_method": false}, "notes_on_the_results": {"notes": ["The anisotropy is not settled, since the spins' response to spin–orbit coupling could not be solved.", "The remaining notes are on the crystal's structure and ground state.", "Another structure of this formula, one from Alexandria in space group P4/mbm, lies 64 meV per atom below the crystal.", "The magnetic order is undecided, since the lowest states are too close to rank with confidence. Only some starts reach its moments, and DFT often gives such a metal moments that the real one lacks, so this one's may not be real."]}, "run_times": {"this_calculation": ["r²SCAN single point with force-theorem magnetic anisotropy, stopped by an error (10 atoms, 256 k-points, spin-polarised): 52 s on 16 vCPUs (AMD EPYC)."]}}